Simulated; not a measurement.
{"material": "Fm-3m CoSi₂(111) on Pm-3n V₃Si(111)", "family": "joints between two conductors", "design": {"substrate": "V3Si", "film": "CoSi2", "fit": 1}, "method": "One abrupt interface between two stoichiometric slabs in vacuum, at 0 K, with the film strained to the substrate. Indices are on the axes of each space group's standard setting. Each crystal was relaxed beforehand in r²SCAN+rVV10 in VASP. The learned potential PET-MAD ranked its faces and endings, and with D3 chose the arrangement, and but for magnetic metals and some other magnets set the film's thinning and inner displacements and each slab's far face, which DFT holds as they are. r²SCAN+rVV10 in our DFT code (PAW, 480 eV, dipole correction) relaxed up to 6 Å on each side of the interface, and the same atoms of each slab alone, for up to three pairs of endings. The values are those of the pair with the highest work of separation less the cost of its two cuts, which is the potential's less what the bare slabs gain in DFT.", "check_against_measurements": {"summary": "The works were compared with published values for 30 pairs. The 6 pairs of solid elements, whose values rest on estimated surface energies, were 0.27 J/m² off (root mean square), but the 24 of a metal on a carbide, nitride or boride, mostly measured as liquid drops and then raised by 28% (the median by which the solid metals' calculated surface energies exceed their liquids' measured surface tensions), were 1.3 J/m² too high on average, and their differences hardly beat predicting none (1.15 against 1.26 J/m²). The work functions of 41 faces, nearly all of elements, were 0.31 eV off, and 0.11 eV too low on average. Works between other compounds, and the distance, are unchecked. About a fifth of the library was added after this comparison: most of its magnets, ordered alloys and semimetals, every crystal of over 24 atoms, and those with Pr, Nd or a noble gas.", "properties": {"work of separation": {"bar": "missed, with an error in a change of 1.18 J/m², against a bar of 0.45 and 1.44 for predicting no change", "least_change_taken_as_resolved": "1.45 J/m²"}, "contact potential": {"bar": "missed, with an error in a change of 0.41 eV, against a bar of 0.30 and 0.82 for predicting no change", "least_change_taken_as_resolved": "0.45 eV"}}}, "warnings": ["V₃Si is taken to have no magnetic order, and so has no spin here, whether or not r²SCAN would give it a moment.", "Nothing tests how far the two crystals would react in time, or whether this interface could be grown. Other faces, endings or oxygen contents can give very different values."], "substrate": {"formula": "V3Si", "space_group": "Pm-3n", "lattice_lengths_A": [4.673, 4.673, 4.673], "face": "(111)", "cells_in_the_ending": 1, "outer_planes_before_relaxing": "V₃, Si at 0.7 Å, V₃ at 1.3 Å, Si at 2.0 Å", "on_the_relaxed_bare_face": "each element's outermost atom lies at a depth of 0.0 Å for V and 0.6 Å for Si", "bare_work_function_eV": 3.91}, "film": {"formula": "CoSi2", "space_group": "Fm-3m", "lattice_lengths_A": [5.308, 5.308, 5.308], "face": "(111)", "cells_in_the_ending": 1, "outer_planes_before_relaxing": "Si, Co at 0.8 Å, Si at 1.5 Å", "on_the_relaxed_bare_face": "each element's outermost atom lies at a depth of 0.0 Å for Si and 0.6 Å for Co", "note": "The lattice lengths are the unstrained crystal's, and the bare levels the strained film's.", "bare_work_function_eV": 5.18}, "fit": "3 cells of CoSi₂(111) on 1 of V₃Si(111), with [11-2] along [10-1], in 37.8 Å² and 72 atoms; the film is strained by +1.7% and +1.7% in the plane and −0.9% along its normal", "values": {"work_of_separation_J_per_m2": 4.94, "shortest_distance_across_A": 2.38, "contact_potential_eV": 1.27}, "standard_errors": {}, "definitions": {"work_of_separation_J_per_m2": "The energy to part the interface into two relaxed slabs, with the film still strained.", "shortest_distance_across_A": "The shortest distance between an atom of the substrate and one of the film.", "contact_potential_eV": "The film's work function less the substrate's, on the bare faces that join."}, "search": ["the learned potential PET-MAD, with D3's dispersion, relaxed 32 placings of 2 pairs of endings, and has a work of separation of 5.39 J/m² for this one", "V₃Si ends, before relaxing and in one cell of its face, in V₃, Si at 0.7 Å, V₃ at 1.3 Å, Si at 2.0 Å", "CoSi₂ ends, before relaxing and in one cell of its face, in Si, Co at 0.8 Å, Si at 1.5 Å"], "other_endings": ["in the same DFT with V₃Si ending in Si, V₃ at 0.7 Å, Si at 1.3 Å, V₃ at 2.0 Å, which ranks 0.83 J/m² behind: contact potential +1.09 eV and work of separation 4.10 J/m², with a bare work function of 4.09 eV for V₃Si and Co–Si nearest across (its joined cell's furthest atom, of Si, moved 0.47 Å)"], "bonding": "shortest distance across 2.38 Å (Si–Si, the film's atom first); contacts within 1.17 times their covalent radii and 0.7 Å of both atoms' shortest: Si–Si 2.6 per nm² at 2.38 Å, Si–V 39.7 per nm² at 2.40–2.67 Å, Co–V 31.7 per nm² at 2.64–3.07 Å", "structure": {"cell_A": [[6.609, 0.0, 0.0], [-3.305, 5.724, 0.0], [0.0, 0.0, 35.84]], "symbols": "Si V V V Si V V V Si V V V Si V V V Si V V V Si V V V Si V V V Si V V V Si V V V Si Co Si Si Co Si Si Co Si Si Co Si Si Co Si Si Co Si Si Co Si Si Co Si Si Co Si Si Co Si Si Co Si Si Co Si", "substrate_atoms": 36, "positions_from_the_learned_potential_A": [[3.3, 5.72, 6.59], [4.23, 3.27, 7.16], [1.66, 2.03, 7.16], [4.01, 0.43, 7.16], [-0.0, 3.82, 7.91], [2.53, 4.22, 8.4], [1.68, 0.08, 8.4], [5.69, 1.42, 8.4], [3.3, 1.91, 9.12], [0.85, 5.28, 9.78], [-1.69, 3.82, 9.78], [0.84, 2.35, 9.78], [6.61, 0.0, 10.42], [2.47, 0.47, 11.11], [4.96, 1.9, 11.11], [2.48, 3.35, 11.11], [0.0, 3.82, 11.77], [0.83, 1.43, 12.44], [4.96, -0.0, 12.44], [4.13, 4.29, 12.44], [3.3, 1.91, 13.13], [-0.81, 2.38, 13.79], [1.65, 3.83, 13.79], [-0.84, 5.23, 13.79], [3.31, 5.72, 14.48], [4.17, 3.41, 15.07], [1.57, 1.9, 15.08], [4.18, 0.4, 15.07], [0.0, 3.81, 15.87], [2.45, 4.33, 16.53], [-1.67, 5.66, 16.53], [-0.77, 1.44, 16.54], [3.31, 1.9, 16.73], [0.8, 5.46, 17.77], [-1.82, 3.68, 17.77], [1.03, 2.29, 17.78], [-2.2, 3.82, 29.25], [-1.1, 5.72, 28.65], [-3.3, 5.72, 27.92], [-1.1, 5.72, 26.36], [3.31, 5.72, 25.62], [-2.2, 3.81, 24.89], [-3.3, 5.72, 23.34], [-2.19, 3.81, 22.58], [-1.1, 5.72, 21.86], [4.36, 3.86, 20.38], [2.14, 0.02, 19.48], [-3.3, 5.72, 18.5], [4.41, 0.0, 29.25], [-1.1, 1.91, 28.65], [3.31, 1.91, 27.92], [-1.1, 1.91, 26.36], [3.31, 1.9, 25.62], [1.11, 5.72, 24.89], [3.31, 1.9, 23.34], [1.1, 5.72, 22.58], [-1.1, 1.9, 21.86], [4.47, 0.02, 20.38], [5.53, 1.83, 19.48], [3.31, 1.9, 19.08], [1.1, 1.91, 29.25], [2.21, 3.81, 28.65], [0.0, 3.82, 27.92], [2.21, 3.81, 26.36], [0.0, 3.81, 25.62], [1.11, 1.91, 24.89], [0.0, 3.81, 23.34], [1.11, 1.91, 22.58], [2.21, 3.81, 21.86], [1.09, 1.84, 20.38], [2.27, 3.86, 19.48], [0.0, 3.81, 19.33]], "relaxed_positions_A": [[3.3, 5.72, 6.59], [4.23, 3.27, 7.16], [1.66, 2.03, 7.16], [4.01, 0.43, 7.16], [-0.0, 3.82, 7.91], [2.53, 4.22, 8.4], [1.68, 0.08, 8.4], [5.69, 1.42, 8.4], [3.3, 1.91, 9.12], [0.85, 5.28, 9.78], [-1.69, 3.82, 9.78], [0.84, 2.35, 9.78], [6.61, 0.0, 10.42], [2.47, 0.47, 11.11], [4.96, 1.9, 11.11], [2.48, 3.35, 11.11], [0.0, 3.82, 11.77], [0.83, 1.43, 12.44], [4.96, 0.0, 12.44], [4.13, 4.29, 12.44], [3.3, 1.91, 13.14], [-0.82, 2.36, 13.82], [1.67, 3.83, 13.81], [-0.85, 5.25, 13.82], [3.3, 5.72, 14.47], [4.16, 3.42, 15.09], [1.56, 1.89, 15.09], [4.18, 0.41, 15.09], [-0.0, 3.81, 15.87], [2.45, 4.32, 16.57], [-1.67, 5.68, 16.57], [-0.79, 1.43, 16.57], [3.3, 1.9, 16.73], [0.8, 5.47, 17.8], [-1.83, 3.68, 17.8], [1.03, 2.29, 17.8], [-2.2, 3.84, 29.32], [-1.09, 5.75, 28.72], [-3.3, 5.75, 27.99], [-1.09, 5.75, 26.43], [3.31, 5.74, 25.69], [-2.19, 3.84, 24.95], [-3.3, 5.72, 23.39], [-2.19, 3.81, 22.65], [-1.1, 5.74, 21.91], [4.36, 3.86, 20.43], [2.14, 0.02, 19.54], [-3.31, 5.72, 18.56], [4.41, 0.02, 29.32], [-1.09, 1.93, 28.72], [3.31, 1.93, 27.99], [-1.09, 1.93, 26.43], [3.31, 1.93, 25.69], [1.11, 5.74, 24.95], [3.31, 1.91, 23.39], [1.1, 5.72, 22.65], [-1.1, 1.91, 21.91], [4.47, 0.02, 20.43], [5.52, 1.84, 19.54], [3.3, 1.9, 19.12], [1.11, 1.93, 29.32], [2.21, 3.84, 28.72], [0.01, 3.84, 27.99], [2.21, 3.84, 26.43], [0.01, 3.84, 25.69], [1.11, 1.93, 24.95], [0.0, 3.82, 23.4], [1.11, 1.92, 22.65], [2.22, 3.83, 21.91], [1.09, 1.85, 20.43], [2.26, 3.86, 19.55], [-0.0, 3.81, 19.34]], "largest_force_eV_per_A": 0.014}, "run_times": ["structure search with the learned potential PET-MAD and D3 (72 atoms): 148 s on 16 vCPUs (AMD EPYC).", "r²SCAN+rVV10 relaxation of a slab in our DFT code, 5 runs (36 to 72 atoms): 44 to 226 s each on 16 vCPUs (AMD EPYC, Intel Xeon).", "r²SCAN+rVV10 single point of a slab in our DFT code, 5 runs (36 to 72 atoms): 28 to 148 s each on 16 vCPUs (AMD EPYC, Intel Xeon)."]}